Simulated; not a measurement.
{"formula": "PtC10N2H10Cl2", "space_group": "P-1", "property": "refractive index and optical absorption", "method": {"name": "r²SCAN+rVV10 by independent particles, moved to HSE06's gap, without excitons, local fields, phonons or spin–orbit coupling", "program": "dft", "known_error": "In our tests on three crystals of molecules or rare-gas atoms the refractive index was 6 to 9% too high, partly because their relaxed cells are denser than the measured ones."}, "notes": ["If p, d or f levels of Pt form a band edge, spin–orbit coupling mixes them, which can brighten a weak or forbidden transition, though not one that parity forbids, and can shrink the spread between polarisations.", "If this gap lies between the filled and the empty d levels of Pt, excitations within that shell can absorb light far below it.", "The onsets rest on HSE06's gap, which is too narrow in such crystals, and leave out excitons, which lower a real edge and so take back much of that error, or reverse it. In our two tests, that gap lay 0.3 and 0.4 eV above the measured edge of absorption.", "Coordinates of k are in the reciprocal axes of the conventional cell.", "The remaining notes are on the crystal's structure and ground state.", "In a crystal of molecules, the gap in r²SCAN+rVV10 was typically 35 to 45% narrower than by G₀W₀ in our tests.", "With spin–orbit coupling a gap in r²SCAN+rVV10 is usually too narrow, so it needn't be nearer the real one than the gap without."], "caution": "Some of these results are doubtful; see the notes after them.", "structure": {"cell": {"a": 5.429, "b": 6.758, "c": 7.6, "alpha": 80.54, "beta": 85.25, "gamma": 90.87}, "sites": [["N", "2i", 0.2397, 0.8594, 0.8495], ["H", "2i", 0.0413, 0.9263, 0.6293], ["H", "2i", 0.2313, 0.3874, 0.1209], ["H", "2i", 0.2882, 0.3914, 0.4444], ["H", "2i", 0.3345, 0.7671, 0.4294], ["H", "2i", 0.458, 0.7778, 0.0586], ["Pt", "1a", 0, 0, 0], ["C", "2i", 0.2056, 0.855, 0.6767], ["C", "2i", 0.3706, 0.766, 0.5677], ["C", "2i", 0.3886, 0.3192, 0.1829], ["C", "2i", 0.422, 0.3226, 0.3613], ["C", "2i", 0.4391, 0.7727, 0.9189], ["Cl", "2i", 0.0564, 0.2887, 0.7894]], "relaxed_in": "r²SCAN+rVV10", "starting_structure": "a measured one from the Crystallography Open Database"}, "values": {"refractive_index_at_long_wavelengths": 1.87, "electronic_permittivity": 3.51, "refractive_index_at_589_nm": 1.93, "refractive_index_at_589_nm_by_polarisation": {"at 37° from b": 1.71, "at 37° from c": 1.99, "at 52° from a": 2.06}, "birefringence_at_long_wavelengths": 0.307, "birefringence_at_589_nm": 0.348, "abbe_number": 20, "onset_of_direct_absorption_at_1_per_μm_eV": 3.88, "onset_above_band_gap_eV": 0.26, "onset_of_direct_absorption_at_10_per_μm_eV": 4.15, "direct_absorption_at_589_nm_per_μm": 0, "efficiency_of_an_ideal_solar_cell_0.5_μm_thick_by_direct_absorption_percent": 0.3}, "ground_state": {"method": "r²SCAN+rVV10", "program": "dft", "energy_above_hull_meV_per_atom": 236, "magnetic_order": "none"}, "notes_on_the_results": {"notes": ["Every transition is moved up by 1.05 eV, which makes the least direct gap 3.63 eV, as in HSE06. That is also its band gap, to within 0.02 eV.", "The transition across r²SCAN+rVV10's least direct gap, at the zone-boundary point k = (0, 0.5, 0), is weak: its Kane energy 2|p|²/m is 0.03 eV, as a mean over polarisations. The first transition at that point whose mean Kane energy is 1 eV or more lies 1.96 eV higher.", "Some polarisation reaches 1 per μm at 3.79 eV, and at 3.92 eV all of them do, a spread of 0.13 eV. The first polarisation lies at 27° from b and the last at 32° from c, 46° apart.", "Up to 11 eV, the mean ε₂, smoothed by 0.1 eV, has peaks of 2.2 at 4.8 eV and 4.9 at 7.3 eV.", "Spin–orbit coupling, which is left out, narrows the least direct gap by 0.25 eV, and may move the onsets by as much."]}, "run_times": {"this_property": ["HSE06 single point with band energies (25 atoms, 40 k-points, bands at 5 k-points): 21 s on 16 vCPUs (AMD EPYC).", "r²SCAN+rVV10 single point with independent-particle optics (25 atoms, 60 k-points, 116 bands, k·p interpolation between the k-points): 26 s on 16 vCPUs (AMD EPYC).", "r²SCAN+rVV10 single point with independent-particle optics (25 atoms, 60 k-points, 1 k-point for the optics, 42 empty bands): 12 s on 16 vCPUs (AMD EPYC).", "Together these used 16 vCPU-minutes."]}}